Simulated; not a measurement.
{"formula": "Sr3Y(BO3)3", "space_group": "R-3", "property": "Seebeck coefficient against doping and temperature", "of": {"carriers": "holes"}, "method": {"name": "Boltzmann equation at a constant relaxation time, on HSE06's bands with spin–orbit coupling, as our own script fitted them to its levels and r²SCAN's", "program": "The DFT code and BoltzTraP2 26.3.1", "known_error": "In our only tests with gaps over 1 eV in r²SCAN, on three oxides and TiCoSb, whose gaps reach 2.2 eV, it fell short of all 14 measured coefficients, typically by a third."}, "notes": ["BoltzTraP2 interpolated the bands from 87 k-points that symmetry leaves distinct, and misses further points near the edges by about 2 meV.", "Each mass is that of one parabolic band with as many holes and the same conductivity or Seebeck coefficient.", "The values without an axis are for grains of all orientations side by side.", "While one sign of carrier conducts, the coefficient depends on how the relaxation time changes with energy, and not on its length. The second set of values has scattering in proportion to the density of states, which in doped crystals missed measurements by more, nearly always falling short, and sometimes had the wrong sign.", "Doping only moves the Fermi level in the static crystal's bands, which is crude at 10²¹ per cm³. Phonon drag and polarons are left out, and whether the crystal can be so doped or so heated isn't calculated.", "The remaining notes are on the crystal's structure and ground state.", "The gap in r²SCAN is typically 20 to 30% too narrow, by our tests."], "caution": "Some of these results are doubtful; see the notes after them.", "structure": {"cell": {"a": 12.372, "c": 9.382}, "sites": [["Sr", "18f", 0.0418, 0.4647, 0.3132], ["Y", "3a", 0, 0, 0], ["Y", "3b", 0, 0, 0.5], ["B", "18f", 0.0561, 0.2013, 0.2378], ["O", "18f", 0.0068, 0.7408, 0.8072], ["O", "18f", 0.0465, 0.8797, 0.1443], ["O", "18f", 0.0584, 0.1763, 0.3816]], "relaxed_in": "r²SCAN", "starting_structure": "a calculated one from the Materials Project"}, "values": {"net_doping_per_cm3": [1e+18, 1e+19, 1e+20, 1e+21], "seebeck_coefficient_microvolt_per_K": {"300 K": [780, 582, 383, 181], "600 K": [816, 618, 419, 218], "900 K": [842, 644, 445, 245]}, "seebeck_coefficient_with_scattering_by_density_of_states_microvolt_per_K": {"300 K": [782, 584, 385, 184], "600 K": [814, 616, 417, 215], "900 K": [841, 643, 444, 245]}, "seebeck_coefficient_by_axis_microvolt_per_K": {"a": {"300 K": [785, 587, 388, 186], "600 K": [820, 621, 422, 221], "900 K": [844, 645, 446, 246]}, "c": {"300 K": [774, 576, 377, 174], "600 K": [812, 613, 415, 214], "900 K": [840, 642, 443, 244]}}, "conductivity_over_relaxation_time_1e18_per_ohm_m_s": {"300 K": [0.0029, 0.029, 0.29, 2.7], "600 K": [0.0019, 0.019, 0.19, 1.8], "900 K": [0.0013, 0.013, 0.13, 1.2]}, "conductivity_over_relaxation_time_by_axis_1e18_per_ohm_m_s": {"a": {"300 K": [0.0025, 0.025, 0.24, 2.3], "600 K": [0.0016, 0.016, 0.16, 1.5], "900 K": [0.0012, 0.012, 0.12, 1.1]}, "c": {"300 K": [0.0038, 0.038, 0.38, 3.5], "600 K": [0.0024, 0.024, 0.23, 2.2], "900 K": [0.0016, 0.016, 0.16, 1.5]}}, "fermi_level_below_the_valence_band_top_eV": {"300 K": [-0.19, -0.13, -0.07, 0.0], "600 K": [-0.42, -0.3, -0.18, -0.06], "900 K": [-0.67, -0.49, -0.31, -0.12]}, "conductivity_mass_in_electron_masses": {"300 K": [9.6, 9.7, 9.7, 10], "600 K": [15, 15, 15, 16], "900 K": [21, 21, 21, 23]}, "seebeck_mass_in_electron_masses": {"300 K": [9.2, 9.2, 9.1, 8.1], "600 K": [6.1, 6.1, 6.0, 5.6], "900 K": [5.0, 5.0, 4.9, 4.7]}, "highest_power_factor_over_relaxation_time_1e10_W_per_m_K2_s": {"300 K": 8.9, "600 K": 8.3, "900 K": 7.5}, "doping_at_that_power_factor_per_cm3": {"300 K": 9e+20, "600 K": 1e+21, "900 K": 1e+21}, "seebeck_coefficient_at_that_power_factor_microvolt_per_K": {"300 K": 195, "600 K": 218, "900 K": 245}, "gap_of_these_bands_eV": 6.44}, "ground_state": {"method": "r²SCAN", "program": "dft", "energy_above_hull_meV_per_atom": 7, "magnetic_order": "none"}, "notes_on_the_results": {"notes": ["The holes are so heavy that they may hop rather than move in bands, which the calculation assumes.", "The bands are r²SCAN's, corrected by a fit to HSE06's own levels at 36 k-points. Near the edges the fit misses a point that is left out of it by about 1 meV, on average.", "The bands have a gap of 6.44 eV, against a gap of 5.35 eV in r²SCAN with spin–orbit coupling.", "Within 0.3 eV of their top, the valence bands have maxima at the zone-boundary point k = (0, 1, 0.5) (one valley), at the zone-boundary point k = (0, 1, 0.5) (one valley, 0.03 eV lower), at Γ (one valley, 0.04 eV lower), at Γ (one valley, 0.09 eV lower) and further off at other points. Here k is in the reciprocal axes of the conventional cell. Valleys with a barrier of under 15 meV between them count as one.", "The highest power factor is sought among the dopings of 10¹⁷ to 10²¹ per cm³ that give the coefficient the carriers' own sign, and leave the Fermi level within 0.5 eV of the gap. At 600 and 900 K it is still rising at one of those limits."]}, "run_times": {"this_property": ["r²SCAN+SOC single point with band energies, 5 runs (32 atoms, 3×3×3 k-mesh): from 17 s (bands at 6 k-points) to 48 s (bands at 38 k-points) on 16 vCPUs (AMD EPYC), summing to 3.0 min.", "Gaussian-process model of a hybrid's correction to the bands, 3 runs: 1 to 2 s each on 4 vCPUs (AMD EPYC), summing to 5 s.", "HSE06+SOC single point with band energies, 5 runs (32 atoms, 3×3×3 k-mesh, bands at 6 k-points, light settings): 4.0 to 5.0 min each on 16 vCPUs (AMD EPYC), summing to 23 min.", "BoltzTraP2, band interpolation and Boltzmann transport (32 atoms, 20 bands, 87 irreducible k-points): 5 s on 4 vCPUs (AMD EPYC).", "BoltzTraP2, band interpolation and search for valleys (32 atoms, 20 bands, 87 irreducible k-points): 2 s on 4 vCPUs (AMD EPYC).", "Together these used 6.9 vCPU-hours."]}}